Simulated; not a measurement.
{"formula": "C16H16N2O5Zn", "space_group": "P-1", "property": "effective masses", "method": {"name": "r²SCAN+rVV10 without spin–orbit coupling or phonons, as the bare bands' conductivity masses, averaged over each edge's carriers at 300 K", "program": "The DFT code and BoltzTraP2 26.3.1"}, "notes": ["A carrier's mass is the harmonic mean over directions.", "The distance to the next band is the least at one k-point, among the states within 0.1 eV of the edge.", "A density-of-states mass gives the effective density of states at 300 K, and can lie under the conductivity mass where a band isn't parabolic.", "Values are capped at 50 mₑ. A heavier mass is only rough, and the interpolation's noise can make it far too light.", "Coordinates of k are in the reciprocal axes of the conventional cell.", "The remaining notes are on the crystal's structure and ground state.", "The gap in r²SCAN+rVV10 is typically 20 to 30% too narrow, by our tests."], "caution": "Some of these results are doubtful; see the notes after them.", "structure": {"cell": {"a": 8.127, "b": 9.413, "c": 10.894, "alpha": 88.89, "beta": 109.54, "gamma": 103.2}, "sites": [["N", "2i", 0.1632, 0.0431, 0.3151], ["N", "2i", 0.1694, 0.7637, 0.1369], ["H", "2i", 0.0384, 0.282, 0.0384], ["H", "2i", 0.1265, 0.6013, 0.8521], ["H", "2i", 0.1553, 0.5747, 0.6225], ["H", "2i", 0.1484, 0.9759, 0.4934], ["H", "2i", 0.1929, 0.129, 0.1458], ["H", "2i", 0.2774, 0.221, 0.605], ["H", "2i", 0.299, 0.782, 0.6016], ["H", "2i", 0.3158, 0.8723, 0.7243], ["H", "2i", 0.3283, 0.3821, 0.2437], ["H", "2i", 0.3277, 0.5541, 0.4436], ["H", "2i", 0.39, 0.7997, 0.3058], ["H", "2i", 0.3979, 0.5377, 0.8613], ["H", "2i", 0.3959, 0.4794, 0.5959], ["H", "2i", 0.4048, 0.3495, 0.0281], ["H", "2i", 0.4434, 0.0529, 0.1089], ["H", "2i", 0.4285, 0.3178, 0.7885], ["Zn", "2i", 0.0203, 0.8523, 0.2178], ["C", "2i", 0.004, 0.6474, 0.3765], ["C", "2i", 0.0436, 0.4903, 0.5622], ["C", "2i", 0.0972, 0.7078, 0.013], ["C", "2i", 0.1887, 0.0692, 0.4415], ["C", "2i", 0.1889, 0.642, 0.9533], ["C", "2i", 0.2132, 0.1551, 0.2472], ["C", "2i", 0.2631, 0.2072, 0.5032], ["C", "2i", 0.2764, 0.0503, 0.9026], ["C", "2i", 0.288, 0.2959, 0.3027], ["C", "2i", 0.315, 0.325, 0.4338], ["C", "2i", 0.3365, 0.7524, 0.2064], ["C", "2i", 0.3632, 0.6315, 0.0241], ["C", "2i", 0.4017, 0.4759, 0.4972], ["C", "2i", 0.4353, 0.6862, 0.154], ["C", "2i", 0.4352, 0.0252, 0.0104], ["C", "2i", 0.473, 0.567, 0.9645], ["O", "2i", 0.1154, 0.3296, 0.7287], ["O", "2i", 0.153, 0.7361, 0.424], ["O", "2i", 0.1689, 0.1068, 0.9395], ["O", "2i", 0.2521, 0.0214, 0.7859], ["O", "2i", 0.3572, 0.7935, 0.6957]], "relaxed_in": "r²SCAN+rVV10", "starting_structure": "a measured one from the Crystallography Open Database"}, "values": {"electron_mass_mₑ": 34, "electron_masses_by_direction_mₑ": {"at 11° from a": 20, "at 23° from b": 36, "at 16° from [111]": "over 50"}, "electron_density_of_states_mass_mₑ": 13, "effective_density_of_conduction_states_at_300_K_per_cm3": 1.2e+21, "conduction_bottom_at": "zone-boundary point k = (−0.5, 0.5, 0.5)", "distance_to_the_next_conduction_band_eV": 0.0, "hole_mass_mₑ": 25, "hole_masses_by_direction_mₑ": {"at 4° from [101]": 14, "at 11° from the normal to the ac plane": 37, "at 21° from [10−1]": "over 50"}, "hole_density_of_states_mass_mₑ": 19, "effective_density_of_valence_states_at_300_K_per_cm3": 2e+21, "valence_top_at": "zone-boundary point k = (0, 0, 0.5)", "distance_to_the_next_valence_band_eV": 0.0}, "ground_state": {"method": "r²SCAN+rVV10", "program": "dft", "energy_above_hull_meV_per_atom": 173, "magnetic_order": "none"}, "notes_on_the_results": {"notes": ["Electrons, whose edge lies at the zone-boundary point k = (−0.5, 0.5, 0.5): 19.6 mₑ at 11° from a, 36.3 at 23° from b and 100 at 16° from [111], with a harmonic mean of 34.0. Their density-of-states mass, with all bands and valleys, is 13.5 mₑ. At the edge's own wavevector, the next band lies 0.10 eV higher. Among the states within 0.1 eV of the edge, that vertical distance falls to zero.", "Holes, whose edge lies at the zone-boundary point k = (0, 0, 0.5): 13.7 mₑ at 4° from [101], 37.0 at 11° from the normal to the ac plane and 55 at 21° from [10−1], with a harmonic mean of 25.4. Their density-of-states mass, with all bands and valleys, is 18.5 mₑ. At the edge's own wavevector, the next band lies 0.02 eV lower. Among the states within 0.1 eV of the edge, that vertical distance falls to zero.", "HSE06 puts the conduction bottom at zone-boundary point k = (0.5, −0.5, 0), so the electrons' masses may differ from these.", "HSE06 puts the valence top at zone-boundary point k = (0, 0.5, −0.5), so the holes' masses may differ from these.", "A check of the slopes at some points suggests that the interpolation makes the holes about 10% too heavy."], "on_the_method": {"known_error": "We have no test on bands as narrow as its electrons' and holes', whose masses depend strongly on the functional, and whose real carriers often hop as small polarons."}}, "run_times": {"this_property": ["r²SCAN+rVV10 single point with band energies, 6 runs (80 atoms, 12 k-points): from 10 s (bands at 2 k-points) to 86 s (bands at 320 k-points) on 16 vCPUs (AMD EPYC), summing to 5.5 min.", "BoltzTraP2, band interpolation and Boltzmann transport (80 atoms, 9 bands, 448 irreducible k-points): 5 s on 4 vCPUs (AMD EPYC).", "Together these used 88 vCPU-minutes."]}}